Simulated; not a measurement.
{"formula": "Cu2SiSeS2", "space_group": "Imm2", "property": "elastic stiffness", "method": {"name": "r²SCAN, from the stresses under strains of about 1% with the atoms relaxed, at 0 K", "program": "dft", "known_error": "In our tests of r²SCAN on semiconductors and insulators without moments, the bulk modulus was typically 6% from the measured one (167 crystals), and the shear modulus 4%, mostly too high (57)."}, "notes": ["The constants are the independent ones, in Voigt's notation, with x along a and y in the plane of a and b.", "The first three moduli are a polycrystal's, as Hill's means of Reuss's and Voigt's bounds, and they give the sound speeds and the Debye temperature. The hydrostatic bulk modulus is a single crystal's, in the limit of zero pressure. The minimum conductivity is Cahill's estimate of what vibrations alone would carry in the same solid fully disordered, at high temperature, and isn't the crystal's.", "An elastically stable crystal can still have unstable vibrations.", "The remaining notes are on the crystal's structure and ground state.", "r²SCAN puts Cu's and Ag's filled d levels too high, so such a compound's gap is typically 0.6 to 1.1 eV too narrow, and can close."], "values": {"bulk_modulus_GPa": 81.8, "shear_modulus_GPa": 36.1, "young_modulus_GPa": 94.5, "poisson_ratio": 0.31, "elastically_stable": true, "elastic_constants_GPa": {"C11": 136, "C12": 40.4, "C13": 68.1, "C22": 145, "C23": 63.0, "C33": 112, "C44": 50.4, "C55": 45.8, "C66": 22.7}, "density_g_per_cm3": 4.46, "hydrostatic_bulk_modulus_GPa": 81.8, "bulk_modulus_bounds_GPa": [81.8, 81.8], "shear_modulus_bounds_GPa": [33.7, 38.6], "universal_anisotropy_index": 0.72, "bulk_over_shear_modulus": 2.26, "young_moduli_along_x_y_z_GPa": [94.8, 110, 63.8], "linear_compressibilities_along_x_y_z_per_TPa": [4.03, 3.9, 4.3], "longitudinal_sound_speed_km_per_s": 5.4, "transverse_sound_speed_km_per_s": 2.85, "mean_sound_speed_km_per_s": 3.18, "debye_temperature_K": 358, "minimum_lattice_thermal_conductivity_W_per_m_K": 0.88}, "structure": {"cell": {"a": 3.745, "b": 11.058, "c": 5.369}, "sites": [["Cu", "4d", 0, 0.3253, 0], ["Si", "2a", 0, 0, 0.0604], ["Se", "2b", 0, 0.5, 0.2856], ["S", "4d", 0, 0.1631, 0.2633]], "relaxed_in": "r²SCAN", "starting_structure": "a calculated one, made by putting other elements into a structure from the Materials Project or the Crystallography Open Database and relaxing it with the learned potential PET-OMat"}, "ground_state": {"method": "r²SCAN", "program": "dft", "energy_above_hull_meV_per_atom": 4, "magnetic_order": "none"}, "run_times": {"this_property": ["r²SCAN relaxation in a fixed cell for the elastic constants, 7 runs (6 atoms, 480 k-points): from 15 s (2 steps) to 80 s (6 steps) on 16 vCPUs, summing to 5.2 min."]}}